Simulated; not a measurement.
{"formula": "MgAl2S4", "space_group": "Pnma", "property": "point defect", "of": {"defect": "interstitial S"}, "method": {"name": "r²SCAN supercell at one k-point, searched from several starting structures in PBEsol, corrected for its size, and set against HSE06's band edges", "program": "VASP 6.6.1, with our DFT code for the band edges and the permittivity, and pydefect 0.10.1 for the correction", "known_error": "This sort of defect wasn't checked systematically, but donors' levels deeper than 0.1 eV were 0.4 eV from measured ones on average, and anion vacancies' 0.6 eV; formation energies were 0.5 eV off for Schottky and Frenkel pairs, nearly all in halides, and a like calculation of neutral oxygen vacancies was 0.8 eV off."}, "notes": ["Charges from +4 to −2 were calculated, in a supercell of 112 atoms whose images lie 13.9 Å apart. There, at one mean-value k-point, away from Γ, VASP relaxed 24 defect structures with PBEsol, and then, with r²SCAN, the best at each charge that the defect held. A relaxation stops, often at its first step in the second functional, once it is predicted to gain under 4 meV more in the first or 8 meV in the second, and that gain is counted. One that runs out of steps may have up to 50 meV left. The size correction (after Kumagai and Oba) uses a static permittivity of 9.3 to 10.1 by axis.", "The remaining notes are on the crystal's structure and ground state.", "The gap in r²SCAN is typically 20 to 30% too narrow, by our tests."], "caution": "Some of these results are doubtful; see the notes after them.", "values": {"host_band_gap_eV": 4.06, "stable_charges": [2, 1, 0, -2], "transition_levels": [{"charges": "+2/+1", "above_valence_band_eV": 0.98, "below_conduction_band_eV": 3.08}, {"charges": "+1/0", "above_valence_band_eV": 1.27, "below_conduction_band_eV": 2.79}, {"charges": "0/-2", "above_valence_band_eV": 3.06, "below_conduction_band_eV": 1.0}], "formation_energy_with_fermi_level_at_valence_band_top_eV": {"+4": -0.1, "+3": 0.38, "+2": -0.14, "+1": 0.84, "0": 2.11, "-1": 5.58, "-2": 8.23}, "formation_energy_with_fermi_level_in_mid_gap_eV": 2.11, "growth_for_these_energies": {"favours_the_defect": "most", "chemical_potentials_from_elements_at_0_K_eV": {"S": 0.0}, "in_equilibrium_with": ["elemental S"]}, "opposite_growth": {"chemical_potentials_from_elements_at_0_K_eV": {"S": -2.15}, "in_equilibrium_with": ["elemental Al", "solid MgS from the Materials Project"], "adds_to_formation_energy_eV": 2.15}, "unpaired_electrons": {"+2": 0, "+1": 1, "0": 0, "-2": 0}, "capture_of_a_carrier": {"charge_before": -2, "captures": "hole", "zero_phonon_line_eV": 2.66, "relaxation_energy_eV": 0.85, "mean_phonon_energy_meV": 36, "huang_rhys_factor": 23.3, "classical_barrier_to_nonradiative_capture_eV": 0.97, "emission_peak_if_radiative_eV": 1.81, "emission_width_at_300_K_eV": 0.53}}, "structure": {"cell": {"a": 12.549, "b": 7.234, "c": 5.925}, "sites": [["Mg", "4c", 0.2347, 0.25, 0.4979], ["Al", "4a", 0, 0, 0], ["Al", "4c", 0.4149, 0.25, 0.91], ["S", "4c", 0.0739, 0.25, 0.7711], ["S", "4c", 0.4158, 0.25, 0.2868], ["S", "8d", 0.158, 0.5048, 0.2396]], "relaxed_in": "r²SCAN", "starting_structure": "a measured one from the Crystallography Open Database"}, "ground_state": {"method": "r²SCAN", "program": "our DFT code", "energy_above_hull_meV_per_atom": 0, "magnetic_order": "none"}, "notes_on_the_results": {"notes": ["Aligned by the mean electrostatic potential, HSE06's valence-band top lies 0.44 eV below r²SCAN's, and its conduction-band bottom 0.08 eV above r²SCAN's, whose gap is 3.53 eV with the supercell's settings. Unless it is said below, a deep level stays put while those edges move, so its depth changes by that edge's shift.", "The level (0/−2) takes more than one electron at once (negative U), and there the charge −1 lies 0.40 eV higher.", "At a charge of −2, it has 1 Al at 2.21 Å and 2 Mg at 2.40 to 2.44 Å, and one S atom has moved 1.3 Å away from it. At a charge of 0, it has 1 S at 2.00 Å, and one S atom has moved 1.0 Å away from it. At a charge of +1, with one unpaired electron and 72% of the atoms' spin on two S, it has 1 S at 1.99 Å and 1 Al at 2.34 Å, and one S atom has moved 1.0 Å away from it. At a charge of +2, it has 2 S at 2.03 to 2.13 Å, and 2 S atoms have moved 0.9 Å off their sites.", "At a charge of +4 it or the atoms near it can rearrange, but the best such structure that was found misses being stable by 0.03 eV where it comes nearest: it has 3 S at 2.06 to 2.11 Å, and one Al atom has moved 2.1 Å away from it.", "At a charge of −2 the defect can capture a hole from the valence-band top, which frees 2.66 eV. The atoms then move, by 3.3 amu^½ Å in mass-weighted distance, and give 0.85 eV to phonons, so the emission peaks at 1.81 eV. Of that relaxation, 0.14 eV is the correction for the cell's size, mostly for the ions' polarisation beyond it. The motion and its forces are only those within the cell. By the forces that set off that motion, the phonons' mean energy is 36 meV, and so the Huang–Rhys factor is 23. That makes the band 0.41 eV wide at half its height in the cold, and 0.53 eV at 300 K. The two states' parabolas cross 0.97 eV up, which is the classical barrier to capture without light. Any error in HSE06's gap passes into these energies. This capture is at the level (−1/−2), 2.66 eV above the valence-band top and 1.41 eV below the conduction-band bottom. That isn't among the levels above, since the state at a charge of −1 misses being stable by 0.40 eV where it comes nearest. In that state, with one unpaired electron and 72% of the atoms' spin on two S, it has 1 Al at 2.37 Å, 2 Mg at 2.42 to 2.63 Å and 2 S at 2.47 to 2.79 Å, and one S atom has moved 1.0 Å away from it. Stiff modes rule the phonons' mean energy, so the Huang–Rhys factor is a lower bound. The hole is taken from its band's edge, though by this method it first traps itself in this crystal, by 0.26 eV, which would lower the zero-phonon line by as much. In our tests in GaN, this method's emission peaks were 0.15 to 0.9 eV too low.", "With the Fermi level less than 0.07 eV above the valence-band top its energy is below zero, so it would form until it had pushed the Fermi level back.", "The size correction reaches 2.6 eV, so the energy at a charge of +4 and +3 is less sure. Each charge's spin was chosen at a k-point that splits degenerate levels, and in PBEsol unless another came close there, so a higher one may be the true one. Only its likeliest places were calculated, so a lower one may have been missed. Only the nearest neighbours are listed, so longer bonds may be left out. HSE06 often makes so wide a gap too narrow, by a few tenths of an eV or, in the widest, by over 2 eV, so levels may lie further from one edge or both than is given, and one just inside the true gap may be missed. The edges' error also passes into the formation energies of charged states, and of those with a shallow or localised carrier.", "The remaining notes are on the crystal's structure and ground state.", "Only estimates put some other structures of this formula higher, so one may still be lower. They rest on stored DFT results in ABINIT's r²SCAN, shifted by a fit to the scale of our DFT code's r²SCAN. Only the shift depends on structures that a learned potential relaxed."]}, "run_times": {"this_property": ["Our DFT code, r²SCAN single point (28 atoms, 16 k-points): 13 s on 4 vCPUs (AMD EPYC).", "Our DFT code, HSE06 single point with band energies (28 atoms, 18 k-points, bands at 4 k-points): 3.2 min on 16 vCPUs (AMD EPYC).", "Our DFT code, r²SCAN single point with band energies (28 atoms, 40 k-points, bands at 4 k-points): 18 s on 4 vCPUs (AMD EPYC).", "Our DFT code, r²SCAN DFPT Γ-point phonons, permittivity and Born charges with their ground state (28 atoms, 16 k-points, further k-points of its own for the field's response): 67 s on 16 vCPUs (AMD EPYC).", "pydefect, finite-size charge corrections, 27 runs: 2 to 3 s each on 4 vCPUs, summing to 61 s.", "Its runs, timed or not, include those on the perfect crystal, and any on an element, but not those behind its hull of competing phases."]}}